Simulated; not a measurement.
{"material": "amorphous Al₂₉Zr₂₉La₂₅Hf₁₇ oxide", "family": "amorphous high-κ oxides", "design": {"base": "Zr", "second": "Hf", "second_percent": 17, "third": "Al", "third_percent": 29, "fourth": "La", "fourth_percent": 25, "nitrogen": 0}, "nominal_atomic_percent": {"Al": 10.62, "Hf": 6.23, "La": 9.16, "O": 63.37, "Zr": 10.62}, "method": "The learned potential PET-MAD-S 1.6 cooled 6 melts of about 101 atoms (starting temperature 4000 to 4500 K) at 87 to 98 K/ps, with its pressure corrected to DFT's, to 45% of their starting temperature, and then to 300 K in a few ps. r²SCAN+rVV10 then relaxed each glass's atoms and volume at 0 K. Springs kept the hot anions from pairing. So fast a quench leaves more disorder than a real glass has, and the composition may really crystallise or unmix. VASP then calculated the cells in r²SCAN+rVV10 at one k-point, without spin. A cell counts as relaxed if no force is over 0.15 eV/Å. A learned potential proposes how the ions follow a strain or a field, and directions in which it slides are pinned. That can leave one cell's modulus a fifth too high. The moduli are Voigt's averages, an upper bound. Neighbours are counted within 1.32 times the cation's usual distance to its three nearest anions, and their means are over the cations. The mean bond length averages each kind of bond's median. The formation energy is from the elements' crystals and molecules, whose runs had their own cutoff and k-meshes, with no correction. The electrons' responses are plain r²SCAN's. The spectrum is of independent electrons on a finer mesh, with the empty bands raised by HSE06's shift. Tauc's line is fitted where α is 30,000 to 200,000 per cm, and no gap is given where it ends well below the cells' lowest transitions. The index is at 633 nm, from ε∞ in a finite field, with that spectrum's dispersion.", "check_against_measurements": {"summary": "Against measurements on dense films and bulk glasses of oxides and oxynitrides, this method's mean error, and its root-mean-square error in a change, were: density 1% low and 5% (45 cases); Young's modulus 18% low and 21% (29 cases); index 1% high and 3% (34 cases); dielectric constant κ 3% low and 37% (76 cases); Tauc gap 13% low and 23% (31 cases, and 1 with no value). Over amorphous materials of all sorts, they were 1% high and 2% for 50 bond lengths, and 1% high and 13% for 53 coordination numbers. No formation energy or thermal conductivity was compared.", "properties": {"density": {"bar": "met", "least_change_taken_as_resolved": "12%"}, "Young's modulus": {"bar": "missed, with an error in a change of 21% (23% among films), against a bar of 11% and 64% for predicting no change", "least_change_taken_as_resolved": "26%"}, "refractive index": {"bar": "missed, with an error in a change of 4.1% among films, against a bar of 3.5% and 19% for predicting no change", "least_change_taken_as_resolved": "7%"}, "dielectric constant κ": {"bar": "missed, with an error in a change of 37% (45% among films), against a bar of 15% and 90% for predicting no change", "least_change_taken_as_resolved": "57%"}, "Tauc gap": {"bar": "missed, with an error in a change of 23%, against a bar of 9% and 39% for predicting no change", "least_change_taken_as_resolved": "26%"}, "mean bond length": {"bar": "missed, with an error in a change of 2.7% among films, against a bar of 2% and 22% for predicting no change", "least_change_taken_as_resolved": "4%"}, "mean coordination number": {"bar": "missed, with an error in a change of 13% (15% among films), against a bar of 10% and 69% for predicting no change", "least_change_taken_as_resolved": "17%"}}}, "density_g_per_cm3": {"mean": 5.866, "standard_error": 0.039, "cells": 6}, "youngs_modulus_gpa": {"mean": 120.577, "standard_error": 7.965, "cells": 6}, "refractive_index": {"mean": 2.005, "standard_error": 0.007, "cells": 4}, "static_dielectric_constant": {"mean": 20.258, "standard_error": 1.042, "cells": 4}, "tauc_gap_ev": {"mean": 5.36, "standard_error": 0.013, "cells": 4}, "mean_coordination": {"mean": 6.063, "standard_error": 0.05, "cells": 6}, "mean_bond_length_angstrom": {"mean": 2.17, "standard_error": 0.004, "cells": 6}, "formation_energy_ev_per_atom": {"mean": -3.595, "standard_error": 0.006, "cells": 6}, "reuss_lower_bound_on_youngs_modulus_gpa": 107.05, "neighbours": {"Al": {"O": {"number": 4.446, "median_distance_angstrom": 1.793}}, "Hf": {"O": {"number": 6.368, "median_distance_angstrom": 2.107}}, "La": {"O": {"number": 7.618, "median_distance_angstrom": 2.512}}, "O": {"Al": {"number": 0.753, "median_distance_angstrom": 1.793}, "Hf": {"number": 0.63, "median_distance_angstrom": 2.107}, "La": {"number": 1.091, "median_distance_angstrom": 2.512}, "Zr": {"number": 1.031, "median_distance_angstrom": 2.12}}, "Zr": {"O": {"number": 6.188, "median_distance_angstrom": 2.12}}}, "spectrum": {"note": "Near and below the gap it includes the defect states that so fast a quench leaves.", "photon_energy_ev": [4.4, 4.9, 5.4, 5.9, 6.4, 6.9, 7.4, 7.9, 8.4], "epsilon_2": [0.0, 0.0, 0.04, 0.398, 1.338, 2.628, 3.864, 4.238, 4.503]}, "notes_on_the_results": {"remarks": ["HSE06's highest filled and lowest empty levels at Γ, which may be a defect's, lie 5.16, 5.40, 5.12, 5.20 eV apart in the cells. It puts the six levels on each side of the gap 1.16 eV further apart, on average, than r²SCAN does.", "Tauc's line is fitted to the cells' mean r²SCAN spectrum of independent electrons, raised by that much, where α is 30,000 to 200,000 cm⁻¹. α first reaches 10,000 cm⁻¹ at 5.55 eV and 100,000 cm⁻¹ at 6.20 eV.", "The cells' own indices are 1.993, 2.020, 1.995, 2.013, and those cells' mean density is 5.857 g/cm³."]}, "run_times": ["melt and quench on the learned potential PET-MAD-S 1.6 (with VASP's single points, to correct its pressure), 6 runs (101 atoms): 9,499 to 10,037 s each on 4 vCPUs (AMD EPYC).", "r²SCAN+rVV10 relaxation in VASP, 6 runs (101 atoms): 288 to 2,576 s each on 16 vCPUs (AMD EPYC, Intel Xeon).", "r²SCAN response to a field in VASP, 4 runs (101 atoms): 2,012 to 4,145 s each on 16 vCPUs (AMD EPYC, Intel Xeon).", "r²SCAN+rVV10 force constants in VASP, 4 runs (101 atoms): 716 to 1,916 s each on 16 vCPUs (AMD EPYC, Intel Xeon).", "r²SCAN+rVV10 elastic constants in VASP, 6 runs (101 atoms): 792 to 3,445 s each on 16 vCPUs (AMD EPYC, Intel Xeon).", "HSE06 levels in VASP, 4 runs (101 atoms): 356 to 636 s each on 16 vCPUs (AMD EPYC).", "r²SCAN optical spectrum in VASP, 4 runs (101 atoms): 772 to 1,468 s each on 16 vCPUs (AMD EPYC, Intel Xeon)."]}